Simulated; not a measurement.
{"formula": "Cs3Sr2PuO6", "space_group": "C2/m", "property": "magnetic ordering temperature, exchange couplings and magnons", "method": {"name": "r²SCAN+U (U = 1 eV on Pu) fit to collinear orders' energies, with a classical Monte Carlo", "program": "The DFT code and UppASD 6.0.2", "known_error": "Our tests had too few crystals with such spins to give its error."}, "notes": ["These values belong to the calculated collinear order, which may well not be the real one, and another order would have others.", "The couplings are from the energies of collinear orders, with the relaxed crystal held. 10 runs were made, in cells of up to 24 atoms. The k-meshes have 18 to 24 points.", "The Curie–Weiss temperature is much rougher than an ordering temperature, and can have the wrong sign where couplings compete.", "With the same couplings, quantum spins S would have mean-field and Curie–Weiss temperatures (S + 1)/S times as large as these classical ones.", "With a U the couplings and magnons may still be too strong. Classical spins order too low, which can hide that in the temperature.", "The remaining notes are on the crystal's structure and ground state.", "r²SCAN+U can choose the wrong magnetic order, or give one to a crystal that really has none."], "caution": "Some of these results are doubtful; see the notes after them.", "structure": {"cell": {"a": 6.39, "b": 11.055, "c": 7.146, "beta": 107.13}, "sites": [["Cs", "2a", 0, 0, 0], ["Cs", "4g", 0, 0.331, 0], ["Sr", "4h", 0, 0.1664, 0.5], ["Pu", "2d", 0, 0.5, 0.5], ["O", "4i", 0.2698, 0, 0.6753], ["O", "8j", 0.201, 0.3563, 0.6705]], "relaxed_in": "r²SCAN+U (U = 1 eV on Pu)", "starting_structure": "a calculated one from the Alexandria database"}, "values": {"curie_temperature_K": null}, "ground_state": {"method": "r²SCAN+U", "program": "dft", "energy_above_hull_meV_per_atom": 0, "magnetic_order": "ferromagnetic", "kind_of_order_is_decided_in_this_method": false}, "notes_on_the_results": {"notes": ["Because of the f moments of Pu, none of the figures below is given as a value.", "They are fitted to E = −Σ J e·e over pairs of unit vectors, so a positive J favours parallel spins. There are 5 couplings, out to 8.9 Å, which take in those of longer bonds. They have as many terms as there are energies, so nothing tests the fit. The spins are Pu 3.0 μB, by the orders' net moments. Spin–orbit coupling is left out, and the functional describes the f moments of Pu badly, so what follows may be far from the truth. One of the orders lies 0.19 meV per spin below the calculated order.", "The chief couplings in meV, each with the first atom's number of such neighbours: Pu–Pu −0.02 (6 at 6.39 Å), −0.01 (2 at 7.15 Å), −0.04 (2 at 8.06 Å), +0.03 (4 at 8.85 Å).", "All of one atom's couplings add up to: Pu −0.12 meV.", "Cooled in UppASD, the model ends in another collinear order, 0.19 meV per spin below this order. In that state the Pu–Pu pairs at 6.39 Å that are parallel in this order have a mean cosine of −0.33, and the Pu–Pu pairs at 8.06 Å that are parallel in this order have a mean cosine of −1.00.", "In a classical Monte Carlo (UppASD) the cooled state orders at 0.74 K, against 1.0 K in mean field. That state isn't the collinear order that was calculated. In one direction the order has next to no stiffness, so the Monte Carlo's figure depends much on the shape of the sample that was simulated, and isn't given as a value. The Curie–Weiss temperature is −0.45 K for these classical spins.", "The remaining notes are on the crystal's structure and ground state.", "The ground state's moments on plutonium are the spins alone, without the orbital moments that spin–orbit coupling brings. The real moments on plutonium, and their order, may be quite different, or they may vanish.", "The magnetic order is undecided, since the lowest states are too close to rank with confidence.", "The gap depends on the order: in r²SCAN+U and on the same k-points, another state, with opposed spins and no net moment, has a gap that is 0.07 eV wider."]}, "run_times": {"this_property": ["r²SCAN+U single point, 8 runs (24 atoms, spin-polarised): from 25 s (24 k-points) to 66 s (18 k-points) on 16 vCPUs (Intel Xeon), summing to 5.5 min.", "r²SCAN+U single point, 2 runs (24 atoms, 18 k-points, spin-polarised): 59 s to 2.1 min each on 4 vCPUs.", "UppASD, classical Heisenberg Monte Carlo temperature scan with the model's ground state (1 spin and 7 couplings per cell, supercells of some thousands of spins): 28 s on 16 vCPUs (AMD EPYC).", "Together these used 1.8 vCPU-hours."]}}